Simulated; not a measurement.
{"property": "capture of carriers at a defect's level", "host": "wurtzite GaN", "formula": "GaN", "space_group": "P6_3mc", "defect": "P on a site of N next to an interstitial F", "symbol": "P_N–F_i", "level": "(0/-1)", "series": ["Capture at the levels of P_N–F_i in wurtzite GaN", "Capture at the (0/-1) level of P_N in wurtzite GaN, alone and with a neighbouring defect", "Capture at the (0/-1) level of F_i in wurtzite GaN, alone and with a neighbouring defect"], "method": "Every value is calculated by DFT, and not measured, in our plane-wave PAW DFT code. Each is under its method's name: the screened hybrid HSE06; DD-r²SCAN, which is r²SCAN with a share of 1/ε∞ = 0.184 of unscreened exact exchange; the middle-range hybrid HISS; or plain r²SCAN, whose gap is too narrow. The cell has 156 sites, on r²SCAN's lattice, with one mean-value k-point and smooth cutoffs centred on 510 eV (HSE06 and HISS) and 570 eV (DD-r²SCAN and r²SCAN). Each charge's start came from a search of many sites, shapes and spins in r²SCAN and HSE06, on an earlier build. HSE06 relaxed those starts. To find two states that a downhill path joins, one charge's structure is then given the other charge and relaxed. Each method relaxed both states at those spins, and followed each along the line through the minima, with closed shells kept unpolarised. Lower electronic states were searched for at both minima's structures, and not at the other points. The points take a looser SCF tolerance than the default, which moved a test's energy by under 0.2 meV. Where the carrier leaves its orbital on the defect, the difference of the two curves is extended as a straight line. Levels have Kumagai and Oba's correction (Phys. Rev. B 89, 195205), and count from that method's own band edges. The ions beyond the cell are added, as a second vibration that a point charge displaces, to the relaxation energies, Huang–Rhys factors, light, barriers and cross-sections. Cross-sections follow Alkauskas, Yan and Van de Walle (Phys. Rev. B 90, 075202), on each method's anharmonic curves. All take HSE06's electron–phonon coupling with the bands within 26 meV of the edge, uncorrected for the cell's charge, and a point charge's Sommerfeld factor at HSE06's harmonic mean mass. That analysis is by our own code. There is no spin–orbit coupling, dispersion term, vibrational entropy or narrowing of the gap by vibrations.", "lab_check": {"result": "This kind missed most of the marks that were set before it was compared with measurements. Only its levels passed. The figures are HSE06's, mostly for Si, Ge and GaN, and no gate oxide or silicon nitride was checked.", "levels": "Passed in HSE06 and DD-r²SCAN, and missed in the other two. 55 of 57 were found, and missed by 0.13 eV on average (10% of the gap), and by up to 0.67. DD-r²SCAN's missed by 0.13, HISS's by 0.18 and r²SCAN's by 0.28. Differences within a host missed by 0.14 eV, which is 90% of their mean size, though those over 0.2 eV had the right sign in 93% of pairs. The only three in oxides (Ga₂O₃ and ZnO) were all about 0.4 eV too shallow (34 to 71% of their depth). HSE06's gaps of GaN and AlN are 8% too narrow, and the other hybrids' 5 to 16% too wide. Oxides' gaps may be further off.", "relaxation_energies": "Missed. 20 were too large by 0.17 eV on average (53% of the measured mean), as an offset and not a factor, and the other hybrids' were larger still. In GaN about 0.07 eV of that comes from how the measured ones are defined. Changes within a host were good to 28%, and those over 0.1 eV had the right sign in 96% of pairs. Ten phonon energies were 37% too low, largely as they leave out the ions beyond the cell.", "light": "Missed. All 16 energies were too low, by 0.45 eV on average (17%; DD-r²SCAN's missed by 12% and HISS's by 11%) and by up to 1.3 in ZnO, though changes over 0.2 eV within a host all had the right sign. Ten widths in GaN were within 11% on average, but their order was unreliable.", "cross_sections": "Missed badly. 30 of 44 got a value. The 16 that release under three times their relaxation energy were off by a median factor of 10, and by up to 10⁵. The other 14 were off by a median factor of about 6,000, and by up to 10¹⁰ or more, nearly all too low, as were all 7 at attractive centres.", "barriers": "Missed. The cross-sections' own had a value for only 11, which missed by 0.02 eV on average, or as much as their size. Of the 16 classical barriers on the curves, 8 were under 0.1 eV, and the rest were 0.12 to 2.3 eV. So a high barrier or a small cross-section here doesn't show that the real capture is slow."}, "known_error": "A random sample, of 69 levels of 25 defects, was repeated in HSE06 in a cell about twice as large, at one k-point. In gaps over 2 eV the levels moved by 0.3% of the gap on average, the relaxation energies by 1.5% of their mean and the barriers by 5% of theirs. In narrower gaps those were 1.3%, 7% and 27%, the last mostly in a few cases. Cross-sections typically moved under twofold, but at worst by over 10⁵ (in Ge). By the later, fuller set of those repeats, about one in nine distances between the minima, and one in seven Huang–Rhys factors, moved by 10% or more. Searching 26 crossings in all coordinates changed their barriers by about 20% of their mean, and lowered 5 by over 0.1 eV. In a small cell, VASP's HSE06 repeated 172 sums of the two relaxation energies to 0.3% of their mean in the wider gaps, and to 0.5% in the narrower. In one more it ended in another electronic state, and was 55% higher. A barrier that rests on an extended curve is rough. Searching 61 defects again, with three times the random moves, found a lower state at 7 of their 183 stable charges (4%).", "definitions": "Q is the mass-weighted distance along the straight line from the higher charge's minimum (x = 0) to the lower's (x = 1). A charge's relaxation energy is its energy at the other's structure above its own minimum. Its phonon energy is from the cell's curvature along Q about that minimum, and its Huang–Rhys factor counts the phonons in its relaxation. A barrier on the curves is the least classical energy at which the two states meet, with the carrier at its band's edge. Tunnelling or a crossing off the line can make a real activation energy far lower, and a repulsive centre's field adds to it. Marcus's is (released − λ)²/4λ, for the mean relaxation energy λ, where the two are within twofold. A capture is inverted if it releases more than the final charge's relaxation energy. Light's energies are vertical ones, between the level and that band's edge. They're given where they lie in the gap and both charges keep the carrier on the defect, and don't show that it glows. A width is at half height, for a Gaussian. It takes one vibration along the line for all those in the cell, and so is narrower than they would give wherever soft and stiff ones both take part. A cross-section is for direct capture by many phonons alone, into one final structure, and is the coefficient over √(3kT/m), with the density-of-states mass. It leaves out capture through excited or hydrogen-like states, other vibrations, Auger capture and light, so a real one can be far larger. The carrier is taken to be in its band, though many oxides trap holes by themselves. A host's atom between the sites, with an empty site beside it, has sometimes just swung aside by about 1 Å, with its bonds whole. A small v is a vacancy.", "notes_with_values_in_HSE06_unless_they_name_another_method": ["Some of these results are doubtful; see the notes after them."], "band_gap_eV": {"HSE06": 3.21, "DD-r²SCAN": 3.69, "HISS": 4.06, "r²SCAN": 2.36}, "level_above_valence_band_eV": {"HSE06": 1.21, "DD-r²SCAN": 1.38, "HISS": 1.48, "r²SCAN": 0.73}, "distance_between_the_minima_u½Å": {"HSE06": 2.14, "DD-r²SCAN": 2.13, "HISS": 2.19, "r²SCAN": 1.95}, "longest_move_of_an_atom_Å": {"HSE06": 0.22, "DD-r²SCAN": 0.21, "HISS": 0.23, "r²SCAN": 0.19}, "part_of_each_relaxation_energy_from_ions_beyond_the_cell_eV": 0.14, "states": [{"charge": 0, "net_spin_μB": 1, "structure_in_HSE06": "One F lies between the sites, with 1 P at 2.06 Å, 6 Ga at 2.07 to 2.68 Å and 5 N at 2.36 to 2.52 Å. One P lies on a 4-fold site of N, with 1 F at 2.06 Å and 4 Ga at 2.25 to 2.35 Å. Those two atoms are 2.06 Å apart. Only an atom's twelve nearest neighbours are counted, and others may be as near as the last.", "relaxation_is_a_rough_one_from_an_extended_curve_in": "r²SCAN", "relaxation_energy_eV": {"HSE06": 0.7, "DD-r²SCAN": 0.7, "HISS": 0.82, "r²SCAN": 0.52}, "phonon_energy_meV": {"HSE06": 33, "DD-r²SCAN": 33, "HISS": 36, "r²SCAN": 31}, "Huang_Rhys_factor": {"HSE06": 18.0, "DD-r²SCAN": 18.0, "HISS": 21.0, "r²SCAN": 14.0}}, {"charge": -1, "net_spin_μB": 0, "structure_in_HSE06": "One F lies between the sites, with 3 Ga at 1.95 to 2.13 Å, 5 N at 2.34 to 2.47 Å and 1 P at 2.37 Å. One P lies on a 4-fold site of N, with 4 Ga at 2.16 to 2.25 Å and 1 F at 2.37 Å. Those two atoms are 2.37 Å apart.", "relaxation_energy_eV": {"HSE06": 0.98, "DD-r²SCAN": 0.99, "HISS": 1.11, "r²SCAN": 0.8}, "phonon_energy_meV": {"HSE06": 39, "DD-r²SCAN": 40, "HISS": 41, "r²SCAN": 38}, "Huang_Rhys_factor": {"HSE06": 23.0, "DD-r²SCAN": 23.0, "HISS": 25.0, "r²SCAN": 19.0}}], "electron_capture": {"reaction": "P_N–F_i(0) + e⁻ → P_N–F_i(-1)", "centre": "neutral", "energy_released_eV": {"HSE06": 2.01, "DD-r²SCAN": 2.31, "HISS": 2.58, "r²SCAN": 1.63}, "Marcus's_barrier_eV": {"HSE06": 0.41, "DD-r²SCAN": 0.63, "HISS": 0.67, "r²SCAN": 0.35}, "emitted_light_eV": {"HSE06": 1.03, "DD-r²SCAN": 1.31, "HISS": 1.46, "r²SCAN": 0.83}, "its_width_at_0_K_eV": {"HSE06": 0.53, "DD-r²SCAN": 0.54, "HISS": 0.57, "r²SCAN": 0.49}, "absorbed_light_that_frees_the_carrier_eV": {"HSE06": 2.7, "DD-r²SCAN": 3.01, "HISS": 3.4}, "direct_multiphonon_cross_section_at_300_K_cm²": {"HSE06": 2.2e-18, "DD-r²SCAN": 1.2e-19, "HISS": 3.3e-20, "r²SCAN": 9.3e-18}, "its_range_among_the_hybrids_in_decades": 1.8, "in_HSE06": {"coupling_eV_per_u½Å": 0.0099, "coupling_taken_at": "P_N–F_i(-1)", "Sommerfeld_factor_at_300_K": 1.0, "coefficient_at_300_K_cm³_per_s": 5.8e-11, "cross_section_cm²": {"150 K": 6.4e-19, "450 K": 6.2e-18}, "its_activation_energy_near_300_K_eV": 0.06}}, "hole_capture": {"reaction": "P_N–F_i(-1) + h⁺ → P_N–F_i(0)", "centre": "attractive", "energy_released_eV": {"HSE06": 1.21, "DD-r²SCAN": 1.38, "HISS": 1.48, "r²SCAN": 0.73}, "barrier_rests_on_an_extended_curve_in": "HSE06, DD-r²SCAN and r²SCAN", "barrier_on_the_curves_eV": {"r²SCAN": 0.03}, "Marcus's_barrier_eV": {"HSE06": 0.04, "DD-r²SCAN": 0.08, "HISS": 0.07, "r²SCAN": 0.0}, "emitted_light_eV": {"HSE06": 0.51, "DD-r²SCAN": 0.68, "HISS": 0.66}, "its_width_at_0_K_eV": {"HSE06": 0.37, "DD-r²SCAN": 0.37, "HISS": 0.41}, "absorbed_light_that_frees_the_carrier_eV": {"HSE06": 2.19, "DD-r²SCAN": 2.38, "HISS": 2.59, "r²SCAN": 1.53}, "doubts_on_the_cross_section": "A value over 3.2e-14 cm² passes what s-wave scattering allows at 300 K, so it only shows that the capture is very fast.", "direct_multiphonon_cross_section_at_300_K_cm²": {"HSE06": 3.3e-14, "DD-r²SCAN": 3.9e-15, "HISS": 6.8e-15, "r²SCAN": 3.3e-13}, "its_range_among_the_hybrids_in_decades": 0.9, "in_HSE06": {"coupling_eV_per_u½Å": 0.057, "coupling_taken_at": "P_N–F_i(0)", "Sommerfeld_factor_at_300_K": 12.0, "coefficient_at_300_K_cm³_per_s": 3.3e-07, "cross_section_cm²": {"150 K": 4e-14, "450 K": 3.6e-14}, "its_activation_energy_near_300_K_eV": 0.0}}, "agreement_between_methods": {"the_level_lies": {"in the gap's lower half": "HSE06, DD-r²SCAN, HISS and r²SCAN"}, "the_lower_barrier_on_the_curves_is": {"the hole's": "HSE06, DD-r²SCAN, HISS and r²SCAN"}, "the_electron's_capture_is": {"inverted": "HSE06, DD-r²SCAN, HISS and r²SCAN"}, "the_hole's_capture_is": {"inverted": "HSE06, DD-r²SCAN, HISS and r²SCAN"}, "range_of_λ_among_the_hybrids_as_percent_of_its_mean": 15}, "atoms_in_HSE06": {"orbital_that_takes_the_carrier": "By Löwdin's projections at x = 0.5 and one k-point, which can make like atoms differ, it has 37% on P1 (mostly p), 10% on F1 (mostly p), 10% on Ga6 (mostly p) and 9% on N6 (mostly p), and 5% on the half of the atoms that is furthest from the defect.", "columns": "atom | place at x = 0, in Å from the defect's middle | move to x = 1, in Å | moments at x = 0 and 1, in μB | Bader charges likewise", "nearest_atoms": ["F1 | 0.75 0.43 -0.56 | 0.17 0.10 -0.10 | 0.13 0.00 | -0.81 -0.86", "P1 | -0.75 -0.43 0.56 | -0.08 -0.05 0.02 | 0.36 0.00 | -0.74 -1.07", "Ga1 | 2.44 -0.42 -1.40 | 0.01 0.03 -0.02 | 0.00 0.00 | 1.75 1.77", "Ga2 | 0.86 2.33 -1.40 | 0.03 -0.01 -0.01 | 0.00 0.00 | 1.75 1.77", "Ga3 | -0.74 -0.43 -1.79 | 0.04 0.02 0.12 | 0.06 0.00 | 1.63 1.59", "Ga4 | -0.72 1.70 1.29 | 0.01 -0.05 -0.04 | 0.01 0.00 | 1.53 1.51", "Ga5 | 1.10 -1.47 1.29 | -0.04 0.04 -0.04 | 0.01 0.00 | 1.53 1.51", "Ga6 | -2.61 -1.50 1.27 | 0.02 0.01 0.05 | 0.12 0.00 | 1.51 1.48", "N1 | 2.61 -0.46 0.60 | 0.02 -0.01 0.00 | 0.01 0.00 | -1.65 -1.66", "N2 | 0.90 2.48 0.60 | 0.00 0.02 0.01 | 0.01 0.00 | -1.65 -1.66", "N3 | 0.90 -1.42 -2.18 | 0.01 0.00 0.00 | 0.01 0.00 | -1.67 -1.68", "N4 | -0.77 1.49 -2.18 | 0.01 0.01 0.00 | 0.01 0.00 | -1.67 -1.68", "N5 | 2.49 1.43 -2.08 | 0.06 0.04 -0.06 | 0.01 0.00 | -1.68 -1.69", "N6 | -2.34 -1.35 3.17 | -0.04 -0.02 0.07 | 0.08 0.00 | -1.66 -1.69", "N7 | -2.36 -3.24 0.52 | -0.02 -0.02 0.01 | 0.03 0.00 | -1.67 -1.68", "N8 | -2.38 -1.37 -2.15 | 0.02 0.01 0.01 | 0.01 0.00 | -1.68 -1.69"]}, "curves_in_HSE06": {"columns": "x | Q in u½Å | the cell's energy in eV above its own minimum, of P_N–F_i(0) | of P_N–F_i(-1). Brackets mark a point that the curve leaves out, as one charge's electrons are changing their state there or before it, and a dash one that wasn't obtained.", "points": ["-1.86 | -3.98 | 2.696 | –", "-1.43 | -3.06 | 1.441 | (4.431)", "-0.96 | -2.07 | 0.616 | 3.064", "-0.49 | -1.04 | 0.150 | 1.806", "0.00 | 0.00 | 0.000 | 0.835", "0.25 | 0.54 | 0.038 | 0.473", "0.50 | 1.07 | 0.147 | 0.211", "0.75 | 1.61 | 0.322 | 0.053", "1.00 | 2.14 | 0.554 | 0.000", "1.41 | 3.01 | (1.014) | 0.141", "1.84 | 3.94 | (1.583) | 0.601", "2.28 | 4.88 | – | 1.402", "2.74 | 5.86 | – | 2.602"]}, "host_crystal": {"primitive_cell_Å": ["3.1839 0.0000 0.0000", "-1.5920 2.7574 0.0000", "0.0000 0.0000 5.1846"], "supercell_matrix": [[3, -1, 1], [-2, -3, 2], [1, -2, -2]], "nearest_image_Å": 12.6, "means_over_directions_in_r²SCAN": {"optical_permittivity": 5.43, "static_permittivity": 9.95, "mean_longitudinal_optical_phonon_meV": 91}, "masses_of_one_band_and_valley_in_HSE06": {"electron": {"density_of_states": 0.2, "harmonic_mean": 0.2}, "hole": {"density_of_states": 1.4, "harmonic_mean": 0.51}}}, "notes_on_the_results": {"notes_with_values_in_HSE06_unless_they_name_another_method": ["P_N–F_i(0) is never the lowest charge (a negative U), by at least 0.29 eV: +1 and -1 are equal at 1.50 eV from the valence band's edge."]}, "run_times": ["HSE06 relaxation and search for lower electronic states in our DFT code, 3 runs (157 atoms): 21 to 25 s each on one H100.", "HSE06 in our DFT code: both charges' relaxations, the points of both curves, and the searches for lower electronic states (157 atoms): 188 s on one H100.", "HSE06 relaxation of the perfect supercell, and band edges in the primitive cell, in our DFT code (156 atoms): 16 s on one H200.", "HSE06 electron–phonon couplings with the band edges in our DFT code (157 atoms): 143 s on one H100.", "DD-r²SCAN in our DFT code: both charges' relaxations, the points of both curves, and the searches for lower electronic states (157 atoms): 335 s on one H100.", "DD-r²SCAN relaxation of the perfect supercell, and band edges in the primitive cell, in our DFT code (156 atoms): 23 s on one H200.", "HISS in our DFT code: both charges' relaxations, the points of both curves, and the searches for lower electronic states (157 atoms): 257 s on one H100.", "HISS relaxation of the perfect supercell, and band edges in the primitive cell, in our DFT code (156 atoms): 27 s on one H200.", "r²SCAN in our DFT code: both charges' relaxations, the points of both curves, and the searches for lower electronic states (157 atoms): 758 s on 32 vCPUs (Intel Xeon 6975P-C).", "r²SCAN relaxation of the perfect supercell, and band edges in the primitive cell, in our DFT code (156 atoms): 24 s on 32 vCPUs (AMD EPYC)."]}